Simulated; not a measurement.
{"formula": "C24H32Cl2N8O2Pt", "space_group": "P-1", "property": "spin–orbit splittings at the band edges", "method": {"name": "r²SCAN with spin–orbit coupling", "program": "dft", "known_error": "In our tests on 11 semiconductors with no atom heavier than tellurium, r²SCAN's split-off energies were typically 5% under the measured ones (in Carrier and Wei, arXiv:cond-mat/0403409), while its gaps are usually too narrow, and its spin splittings have had only one test against measurement (Sakano et al., arXiv:1205.3005)."}, "notes": ["The bands, and so the gap, were made self-consistent with spin–orbit coupling, with no atom moved.", "The crystal has an inversion, which with time reversal keeps every level twofold, so no band's spins are split.", "Coordinates of k are in the reciprocal axes of the conventional cell.", "The remaining notes are on the crystal's structure and ground state.", "In a crystal of molecules, the gap in r²SCAN+rVV10 was typically 35 to 45% narrower than by G₀W₀ in our tests.", "With spin–orbit coupling a gap in r²SCAN+rVV10 is usually too narrow, so it needn't be nearer the real one than the gap without."], "values": {"r²SCAN_gap_without_the_coupling_eV": 2.56, "r²SCAN_gap_with_the_coupling_eV": 2.38, "valence_top_at": "zone-boundary point k = (0, 0, 0.5)", "conduction_bottom_at": "zone-boundary point k = (0.5, 0, −0.5)", "valence_spin_splitting_meV": 0, "valence_spin_splitting_coefficient_α_eV_Å": 0, "conduction_spin_splitting_meV": 0, "conduction_spin_splitting_coefficient_α_eV_Å": 0}, "structure": {"cell": {"a": 7.989, "b": 8.459, "c": 10.524, "alpha": 96.96, "beta": 103.78, "gamma": 99.81}, "sites": [["N", "2i", 0.1513, 0.864, 0.099], ["N", "2i", 0.299, 0.261, 0.3229], ["N", "2i", 0.3415, 0.7169, 0.2635], ["N", "2i", 0.3512, 0.3119, 0.4524], ["H", "2i", 0.0056, 0.9483, 0.6601], ["H", "2i", 0.046, 0.4283, 0.1363], ["H", "2i", 0.0772, 0.3093, 0.4998], ["H", "2i", 0.0703, 0.5322, 0.7424], ["H", "2i", 0.1206, 0.4571, 0.8936], ["H", "2i", 0.153, 0.5771, 0.4202], ["H", "2i", 0.1688, 0.8718, 0.1988], ["H", "2i", 0.1831, 0.8181, 0.86], ["H", "2i", 0.1946, 0.3021, 0.2744], ["H", "2i", 0.3179, 0.0905, 0.7415], ["H", "2i", 0.3492, 0.704, 0.8981], ["H", "2i", 0.328, 0.3499, 0.7645], ["H", "2i", 0.3392, 0.4861, 0.6495], ["H", "2i", 0.382, 0.2299, 0.2689], ["H", "2i", 0.4982, 0.5229, 0.8073], ["H", "2i", 0.4562, 0.0131, 0.348], ["Pt", "1a", 0, 0, 0], ["C", "2i", 0.0596, 0.7536, 0.5346], ["C", "2i", 0.0825, 0.5597, 0.8486], ["C", "2i", 0.1059, 0.8992, 0.6243], ["C", "2i", 0.188, 0.6907, 0.4892], ["C", "2i", 0.2194, 0.7177, 0.9086], ["C", "2i", 0.2319, 0.7621, 0.0517], ["C", "2i", 0.2809, 0.9803, 0.6685], ["C", "2i", 0.3642, 0.7733, 0.5305], ["C", "2i", 0.4092, 0.9186, 0.6211], ["C", "2i", 0.4167, 0.4304, 0.7241], ["C", "2i", 0.4682, 0.6621, 0.3338], ["C", "2i", 0.4977, 0.7061, 0.4772], ["O", "2i", 0.3331, 0.6783, 0.1262], ["Cl", "2i", 0.2495, 0.1861, 1.001]], "relaxed_in": "r²SCAN+rVV10", "starting_structure": "a measured one from the Crystallography Open Database"}, "ground_state": {"method": "r²SCAN+rVV10", "program": "dft", "energy_above_hull_meV_per_atom": 264, "magnetic_order": "none"}, "notes_on_the_results": {"notes": ["Without the coupling, neither edge is a threefold level that lies clear of the other bands, so no split-off energy is given."]}, "run_times": {"this_property": ["r²SCAN single point, 2 runs (69 atoms): 12 s (18 k-points) and 55 s (72 k-points) on 16 vCPUs (Intel Xeon).", "r²SCAN single point with band energies, 3 runs (69 atoms, 18 k-points): from 20 s (bands at 15 k-points) to 43 s (bands at 66 k-points) on 16 vCPUs (Intel Xeon), summing to 90 s.", "r²SCAN+SOC single point with band energies (69 atoms, 18 k-points, with a search for the band edges over many further k-points): 32 s on 16 vCPUs (Intel Xeon).", "Together these used 50 vCPU-minutes."]}}